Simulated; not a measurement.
{"formula": "NaBr", "space_group": "Fm-3m", "property": "the optical frequencies, with the atoms that move in each", "method": {"name": "lattice dynamics at Γ, starting from the crystal as relaxed in MS2", "program": "VASP 6.6.1", "run_in": "MS2", "as_run": ["VASP calculated the vibrations at Γ from displacements in MS2, for the relaxed crystal."], "in_general": "The harmonic frequencies at the zone centre of the primitive cell are calculated in the ground state's own method and magnetic order, for a metal or an insulator. They leave out the longitudinal shift, anharmonicity and the rest of the zone, so they can't show that a crystal is stable. Against 15 or more crystals' measurements, r²SCAN's and HSE06's highest frequency was typically 2 or 3% off, more if soft. Our DFT code gives the force constants, or VASP the forces on displaced atoms, from which our own scripts take them. The scripts impose the crystal's symmetry and the acoustic sum rule, and find the modes."}, "notes": ["VASP calculated the vibrations at Γ from displacements in MS2, for the relaxed crystal."], "values": {"lowest_optical_vibration_at_Γ_in_cm⁻¹": 140, "highest_vibration_at_Γ_without_the_longitudinal_shift_in_cm⁻¹": 140}, "structure": {"cell": {"a": 5.919}, "sites": [["Na", "4a", 0, 0, 0], ["Br", "4b", 0.5, 0.5, 0.5]], "relaxed_in": "MS2", "starting_structure": "a measured one from the Crystallography Open Database"}, "notes_on_the_results": {"notes": ["Optical vibrations at Γ in cm⁻¹: 140 (×3). Its kinetic energy is 78% Na and 22% Br. In a polar crystal these are the transverse frequencies.", "Each element's frequency in cm⁻¹, if one of its atoms moved in every primitive cell, all in step, with the other atoms held, as a root mean square over sites and directions: Na 124 and Br 66. The root mean square of all the frequencies at Γ, with the three acoustic ones as zero, is 99 cm⁻¹."]}, "run_times": {"this_calculation": ["VASP, MS2 forces in one displaced cell for Γ phonons, 4 runs (2 atoms, 6×6×6 k-mesh): 17 to 22 s each on 16 vCPUs (AMD EPYC), summing to 77 s."]}}